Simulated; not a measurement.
{"formula": "Y2BiAs", "space_group": "P6_3/mmc", "property": "relaxed structure and formation energy", "method": {"name": "r²SCAN+rVV10", "program": "dft"}, "notes": ["A learned potential took the relaxation's first steps, and DFT finished it. No distortion of lower symmetry was looked for, except any that an order of spins or orbitals brings, so the crystal may be unstable against one.", "The values with spin–orbit coupling rest on a further run, with no atom moved. All the others leave it out.", "The hull is built from a list of measured and predicted phases of these elements, in the same method. Most of those were relaxed by a learned potential and then loosely by DFT, which in a few left the potential's cell as it was.", "In our tests the cohesive energies of 22 transition metals missed by 0.4 eV per atom on average, and a compound carries its elements' errors in proportion.", "Without spin–orbit coupling, which lowers free atoms of Tl, Pb, Bi and Po, the cohesive energy is too high.", "The states at the Fermi level are averaged over about 0.1 eV.", "The formation energy is relative to hcp Y (ferromagnetic in r²SCAN+rVV10, unlike the real metal; the moments lower that metal by about 40 meV per Y atom), rhombohedral Bi and grey As.", "Our list of phases has no other structure of this formula, so none was compared."], "values": {"formation_energy_eV_per_atom": -1.438, "energy_above_hull_meV_per_atom": 48, "cohesive_energy_eV_per_atom": 5.01, "band_gap_eV": 0.0, "states_at_fermi_level_per_eV_per_atom": 0.17, "unenhanced_sommerfeld_coefficient_mJ_per_K2_per_mol_of_atoms": 0.39, "density_g_per_cm3": 6.88, "volume_Å3_per_atom": 27.88, "magnetic_order": "none", "formation_energy_with_spin_orbit_eV_per_atom": -1.434, "band_gap_with_spin_orbit_eV": 0.0, "states_at_fermi_level_with_spin_orbit_per_eV_per_atom": 0.2, "dimensions_of_bonding": 3, "is_polar": false, "nearest_neighbours_Å": {"Y–As": 2.93, "Y–Bi": 3.15}, "neighbours": {"Y": "3 As at 2.93 Å and 3 Bi at 3.15 Å", "Bi": "6 Y at 3.15 Å [trigonal prism]", "As": "6 Y at 2.93 Å [AsY₆ octahedron]"}, "shortest_distances_of_other_pairs_Å": {"Y–Y": 3.95}, "lowest_mixture_of_other_formulas": [{"formula": "YAs", "space_group": "Fm-3m", "share_of_atoms": 0.5, "formation_energy_eV_per_atom": -1.831, "structure_is_from": "the Materials Project"}, {"formula": "YBi", "space_group": "Fm-3m", "share_of_atoms": 0.5, "formation_energy_eV_per_atom": -1.141, "structure_is_from": "the Materials Project"}], "energy_above_that_mixture_meV_per_atom": 48}, "structure": {"cell": {"a": 4.245, "c": 14.293}, "sites": [["Y", "4f", "1/3", "2/3", 0.612], ["Bi", "2c", "1/3", "2/3", 0.25], ["As", "2a", 0, 0, 0]], "relaxed_in": "r²SCAN+rVV10", "before_relaxation": {"source": "a calculated one from the Alexandria database", "space_group": "P6_3/mmc", "cell": {"a": 4.259, "c": 14.438}, "sites": [["Y", "4f", "1/3", "2/3", 0.6108], ["Bi", "2c", "1/3", "2/3", 0.25], ["As", "2a", 0, 0, 0]]}}, "notes_on_the_results": {"notes": ["Through its 3 As, Y shares edges with 3 Y, and corners with 9 Y (Y–As–Y 93 to 180°). That count leaves out Bi.", "No lower state came from starting with parallel spins.", "Its electrons could fill whole bands, but these overlap the next by at least 1.16 eV."], "on_the_method": {"known_error": "On compounds with a large volume per atom in our tests, it missed measured formation enthalpies by 0.06 eV per atom and volumes by 1.7% on average. Its competing phases and elements may have used any of our builds. Put on one zero, their energies agreed within 0.13 meV per atom in nine of ten, but about one magnetic run in fifty ended in another state."}}, "run_times": {"relaxation_and_ground_state": ["The learned potential PET-MAD, first guess at the structure, which DFT may not use (8 atoms): 12 s on 4 vCPUs (AMD EPYC).", "r²SCAN+rVV10 single point, 5 runs (8 atoms): from 12 s (243 k-points, light settings) to 20 s (576 k-points) on 4 vCPUs (Intel Xeon), summing to 75 s.", "r²SCAN+rVV10 relaxation (8 atoms, 243 k-points, 5 steps): 7 s on 16 vCPUs (AMD EPYC).", "r²SCAN+rVV10 single point with band energies (8 atoms, 243 k-points, bands at 108 k-points): 8 s on 16 vCPUs (AMD EPYC).", "r²SCAN+rVV10 single point with density of states (8 atoms, 98 k-points, 784-point k-mesh for the density of states): 21 s on 4 vCPUs (Intel Xeon).", "r²SCAN+rVV10+SOC single point with density of states (8 atoms, 98 k-points, 784-point k-mesh for the density of states): 16 s on 16 vCPUs (AMD EPYC).", "Together these used 15 vCPU-minutes."]}}